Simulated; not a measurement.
{"property": "binding energies and charge levels of a defect pair", "host": "α-Al₂O₃", "formula": "Al2O3", "space_group": "R-3c", "defect": "Cl on a site of O next to a vacancy of O", "symbol": "Cl_O–v_O", "method": "The defects' values and the gaps are calculated by DFT, and not measured. The main ones are the hybrid HSE06's, with PBE0's and r²SCAN's beside them where those were obtained. The program is the DFT code, a plane-wave PAW code, at 420 eV, with one mean-value k-point in each supercell. In every functional the cell is held at r²SCAN's lattice, and the host's sites and the distances between them are r²SCAN's. At each charge r²SCAN relaxed many starts in the small cell (sites, bonds made or broken, spins and random moves), and the best of those in the main cell. HSE06 then relaxed the best few at the charges that might be stable, with further starts where a carrier might settle on one atom. PBE0, whose gap is wider, relaxed HSE06's lowest states again. Charged cells have Kumagai and Oba's correction (Phys. Rev. B 89, 195205), by our own code, with the static permittivity. Band edges are the perfect crystal's in the same functional, a hybrid's from a coarse mesh plus r²SCAN's change to a fine one, and they aren't shifted to the measured gap. As a check of the size, r²SCAN's lowest structures were relaxed again in the large cell. There is no spin–orbit coupling, dispersion term or vibrational energy. Each run's spin is collinear and fixed. Open shells with no net spin were tried only on dangling bonds in a covalent crystal, or where some moments had turned over by themselves. Holes on separate anions were mostly tried only with parallel spins, so their net spin is undecided.", "known_error": "Against 60 measured levels of pairs, most of them in Si and none a deep one in an oxide, this method's HSE06 missed by 0.09 eV on average and by at most 0.42, so close levels or spins may be in the wrong order, and 14 of the 60 came out metastable or at or beyond a band's edge. Against 18 measured binding energies HSE06 missed by 0.21 eV on average and by at most 0.74, nearly always binding too strongly. Other functionals' values weren't checked against measurements. Levels in wide-gap oxides and nitrides are probably less sure, since they move with the share of exact exchange. The large cell moved about 95% of r²SCAN's levels and bindings by 0.09 eV or less, though it tends to move a layered host's further. Searching 61 defects again, with three times the random moves, found a lower state in HSE06 for 5 of them, by 0.2 to 0.5 eV, and at 7 of 183 stable charges.", "definitions": "The two parts are nearest neighbours of their kinds of site, and an interstitial lies beside its partner or on an atom beside it. A binding energy is the separate parts' energy less the pair's, so it's positive where they attract. At a fixed charge the parts share it in the cheapest way that their counted states allow, which may leave a hole (h⁺) or an electron (e⁻) to the crystal. At a given Fermi level each has its own stable charge, and electrons come and go at that level. A neutral defect is the lowest of its neutral state and its charged ones with their carriers given to the crystal, at the band's edge or self-trapped. Each charge has the lowest sites, shape and spin that were found for it, so a level may join states on unlike sites. Levels are thermodynamic. Stable charges, structures and unlabelled values are HSE06's. A level at or just beyond an edge is of a localised state, and may lie inside the real gap, above all where HSE06's is too narrow. Another functional's values are for the same charges, from its own valence band, and may lie outside its own gap. They're left out where no such state was obtained in it, or its lowest isn't counted. A state isn't counted if a carrier has over 30% of its weight spread on the far half of the atoms, so shallow, hydrogen-like levels are missing, and such a donor or acceptor shows as charged across the gap. Nor is one in which the host breaks down at an extreme charge, by joining its anions with more holes than the parts bring or by further atoms leaving their sites, though most that have a milder charge's shape do count, as do most pairs with v_O at +2. Such states weren't searched in full. A state's energy is its cell's less the perfect cell's, with its electrons exchanged at the valence band's top and no reservoir for its atoms. Its nearest atoms are in Å from its middle. An atom's moment is the spin in its share of the cell, which can be a neighbour's dangling bond's. A small v is a vacancy.", "notes_with_values_in_HSE06_unless_they_name_another_method": ["Some of these results are doubtful; see the notes after them."], "band_gap_eV": {"HSE06": 8.11, "PBE0": 8.86, "r2SCAN": 7.14}, "binding_energies": {"at_fixed_charge": [{"reaction": "Cl_O(+1) + v_O(+2) → Cl_O–v_O(+3)", "binding_eV": {"HSE06": -0.35, "PBE0": -0.35, "r2SCAN": -0.37, "r2SCAN_in_the_large_cell": -0.33}}, {"reaction": "Cl_O(+1) + v_O(+1) → Cl_O–v_O(+2)", "binding_eV": {"HSE06": -0.21, "PBE0": -0.21, "r2SCAN": -0.22, "r2SCAN_in_the_large_cell": -0.21}}, {"reaction": "Cl_O(+1) + v_O(0) → Cl_O–v_O(+1)", "binding_eV": {"HSE06": 0.29, "PBE0": 0.29, "r2SCAN": 0.29, "r2SCAN_in_the_large_cell": 0.29}}, {"reaction": "Cl_O(+1) + v_O(-1) → Cl_O–v_O(0)", "binding_eV": {"HSE06": 1.56, "PBE0": 1.56, "r2SCAN": 1.57, "r2SCAN_in_the_large_cell": 1.58}}, {"reaction": "Cl_O(-1) + v_O(0) → Cl_O–v_O(-1)", "binding_eV": {"HSE06": 2.16, "PBE0": 2.16, "r2SCAN": 2.26, "r2SCAN_in_the_large_cell": 2.25}}, {"reaction": "Cl_O(-1) + v_O(-1) → Cl_O–v_O(-2)", "binding_eV": {"HSE06": 2.11, "r2SCAN": 2.2}}], "by_fermi_level_in_HSE06": [{"fermi_level": "the valence band's top", "reaction": "Cl_O(+1) + v_O(+2) → Cl_O–v_O(+3)", "doubt": "Undecided, since in HSE06 it would move by +1.9 eV with the rearranged states that aren't counted.", "binding_eV": {"HSE06": -0.35}}, {"fermi_level": "mid-gap", "reaction": "Cl_O(+1) + v_O(+1) + e⁻ → Cl_O–v_O(+1)", "binding_eV": {"HSE06": 0.29}}, {"fermi_level": "the conduction band's bottom", "reaction": "Cl_O(-1) + v_O(-2) → Cl_O–v_O(-2) + e⁻", "doubt": "Undecided, since in HSE06 it would move by +0.3 eV with the rearranged states that aren't counted.", "binding_eV": {"HSE06": 1.87}}], "between_neutral_defects_in_HSE06": {"binding_eV": {"HSE06": 1.76}, "with_their_carriers_in_the_crystal": ["Cl_O(+1)"]}, "further_apart_in_r2SCAN": {"charge": 3, "about": "Some pairings beyond nearest neighbours, on the nearest pair's kinds of site, each relaxed once at its spin, with no search. A negative energy means that it's bound more strongly.", "pairings": [{"sites_apart_Å": 3.79, "energy_above_the_nearest_pair_eV": {"r2SCAN": 0.98}}, {"sites_apart_Å": 3.79, "energy_above_the_nearest_pair_eV": {"r2SCAN": 1.22}}, {"sites_apart_Å": 3.96, "energy_above_the_nearest_pair_eV": {"r2SCAN": 0.27}}, {"sites_apart_Å": 4.34, "energy_above_the_nearest_pair_eV": {"r2SCAN": 0.38}}]}}, "stable_charges_in_HSE06": [3, 2, 1, 0, -1, -2], "charge_transition_levels": [{"transition": "(+3/+2)", "above_valence_band_eV": {"HSE06": 3.33, "PBE0": 3.71, "r2SCAN": 2.45, "r2SCAN_in_the_large_cell": 2.49}, "below_conduction_band_in_HSE06_eV": 4.78}, {"transition": "(+2/+1)", "above_valence_band_eV": {"HSE06": 3.55, "PBE0": 3.93, "r2SCAN": 2.8, "r2SCAN_in_the_large_cell": 2.82}, "below_conduction_band_in_HSE06_eV": 4.56}, {"transition": "(+1/0)", "above_valence_band_eV": {"HSE06": 6.64, "PBE0": 7.03, "r2SCAN": 5.82, "r2SCAN_in_the_large_cell": 5.82}, "below_conduction_band_in_HSE06_eV": 1.47}, {"transition": "(0/-1)", "above_valence_band_eV": {"HSE06": 7.07, "PBE0": 7.45, "r2SCAN": 6.39, "r2SCAN_in_the_large_cell": 6.38}, "below_conduction_band_in_HSE06_eV": 1.04}, {"transition": "(-1/-2)", "above_valence_band_eV": {"HSE06": 7.96, "r2SCAN": 7.15}, "below_conduction_band_in_HSE06_eV": 0.15}], "parts_alone": {"Cl_O": {"stable_charges_in_HSE06": [1, -1], "charge_transition_levels": [{"transition": "(+1/-1)", "above_valence_band_eV": {"HSE06": 7.79, "PBE0": 8.17, "r2SCAN": 7.09, "r2SCAN_in_the_large_cell": 7.08}, "below_conduction_band_in_HSE06_eV": 0.32}], "levels_of_metastable_charges_between": [{"transition": "(0/-1)", "above_valence_band_eV": {"HSE06": 7.27, "PBE0": 7.66, "r2SCAN": 6.64, "r2SCAN_in_the_large_cell": 6.63}, "below_conduction_band_in_HSE06_eV": 0.84}]}, "v_O": {"stable_charges_in_HSE06": [2, 1, 0, -2], "charge_transition_levels": [{"transition": "(+2/+1)", "above_valence_band_eV": {"HSE06": 3.46, "PBE0": 3.85, "r2SCAN": 2.6, "r2SCAN_in_the_large_cell": 2.61}, "below_conduction_band_in_HSE06_eV": 4.64}, {"transition": "(+1/0)", "above_valence_band_eV": {"HSE06": 4.05, "PBE0": 4.43, "r2SCAN": 3.31, "r2SCAN_in_the_large_cell": 3.31}, "below_conduction_band_in_HSE06_eV": 4.05}, {"transition": "(0/-2)", "above_valence_band_eV": {"HSE06": 7.89, "PBE0": 8.27, "r2SCAN": 7.15, "r2SCAN_in_the_large_cell": 7.16}, "below_conduction_band_in_HSE06_eV": 0.22}], "levels_of_metastable_charges_between": [{"transition": "(0/-1)", "above_valence_band_eV": {"HSE06": 7.91, "PBE0": 8.3, "r2SCAN": 7.1, "r2SCAN_in_the_large_cell": 7.11}, "below_conduction_band_in_HSE06_eV": 0.19}, {"transition": "(-1/-2)", "above_valence_band_eV": {"HSE06": 7.86, "PBE0": 8.25, "r2SCAN": 7.21, "r2SCAN_in_the_large_cell": 7.21}, "below_conduction_band_in_HSE06_eV": 0.25}]}}, "states": [{"method": "HSE06", "charge": 4, "stable_for_fermi_levels_eV": null, "net_spin_μB": 1, "structure": "One Cl lies 0.76 Å from a 4-fold site of O, with 4 Al at 2.22 to 2.85 Å and 4 O at 2.61 to 2.70 Å. A 4-fold site of O is empty, 1.97 Å from the Cl. Of the host's other atoms, these have drawn together: Al–Al from 3.22 to 2.58 Å, Al–O from 3.22 to 2.08 Å and Al–Al from 3.50 to 2.84 Å. Of the host's other atoms, these have drawn apart: Al–O from 1.97 to 3.10 Å. Its largest moments, in μB, are 0.64 on O and 0.30 on O.", "energy_eV": {"HSE06": 51.739}, "of_which_Kumagai_Oba_correction_eV": 2.679}, {"method": "HSE06", "charge": 3, "stable_for_fermi_levels_eV": [0.0, 3.33], "net_spin_μB": 0, "structure": "One Cl lies on a 4-fold site of O, with 4 Al at 2.17 to 2.33 Å and 8 O at 2.58 to 2.79 Å. A 4-fold site of O is empty, 2.53 Å from the Cl.", "energy_eV": {"HSE06": 51.394}, "of_which_Kumagai_Oba_correction_eV": 1.587, "nearest_atoms": ["Cl -0.73 0.05 1.03", "Al 2.64 0.10 -2.03", "Al 0.07 -1.80 0.24", "Al -2.65 0.02 2.12", "Al -0.04 -1.45 -2.55", "Al -0.03 1.87 -0.11", "Al 0.00 1.54 2.67", "O -1.31 -1.36 -1.07", "O 0.82 -2.58 -1.14", "O 1.66 -1.17 -3.15", "O 1.43 1.47 1.04"], "next_state_found": {"method": "HSE06", "higher_by_eV": {"HSE06": 0.14}, "net_spin_μB": 0, "structure": "One Cl lies on a 4-fold site of O, with 4 Al at 2.14 to 2.29 Å and 6 O at 2.50 to 2.75 Å. A 4-fold site of O is empty, 2.52 Å from the Cl."}}, {"method": "HSE06", "charge": 2, "stable_for_fermi_levels_eV": [3.33, 3.55], "net_spin_μB": 1, "structure": "One Cl lies on a 4-fold site of O, with 4 Al at 2.14 to 2.30 Å and 7 O at 2.63 to 2.77 Å. A 4-fold site of O is empty, 2.58 Å from the Cl. Its largest moments, in μB, are 0.24 on Al, 0.19 on Al and 0.11 on Al.", "energy_eV": {"HSE06": 54.72}, "of_which_Kumagai_Oba_correction_eV": 0.73, "nearest_atoms": ["Cl -0.75 0.04 1.05", "Al 2.49 0.09 -1.96", "Al 0.05 1.70 -0.23", "Al 0.00 -1.39 -2.51", "Al 0.10 -1.72 0.18", "Al -2.65 0.03 2.11", "Al 0.03 1.55 2.60", "O -1.34 -1.36 -1.08", "O 0.83 -2.61 -1.15"], "next_state_found": {"method": "HSE06", "higher_by_eV": {"HSE06": 0.08}, "net_spin_μB": 1, "structure": "One Cl lies on a 4-fold site of O, with 4 Al at 2.12 to 2.35 Å and 7 O at 2.63 to 2.74 Å. A 4-fold site of O is empty, 2.52 Å from the Cl. Its largest moments, in μB, are 0.22 on Al, 0.19 on Al, 0.11 on Al and 0.11 on Al."}}, {"method": "HSE06", "charge": 1, "stable_for_fermi_levels_eV": [3.55, 6.64], "net_spin_μB": 0, "structure": "One Cl lies on a 4-fold site of O, with 4 Al at 2.15 to 2.29 Å and 8 O at 2.64 to 2.77 Å. A 4-fold site of O is empty, 2.67 Å from the Cl. Of the host's other atoms, these have drawn together: Al–Al from 3.22 to 2.70 Å.", "energy_eV": {"HSE06": 58.27}, "of_which_Kumagai_Oba_correction_eV": 0.198, "nearest_atoms": ["Cl 1.12 0.73 0.02", "Al -0.93 0.45 0.74", "Al -2.80 -0.64 -0.89", "Al -0.39 -2.05 -1.38", "Al -0.37 -2.08 1.35", "Al 2.10 -0.87 -1.02", "Al 1.98 2.24 1.47", "Al 2.07 2.20 -1.45", "O -1.12 -3.23 -0.02", "O 1.05 -2.04 -0.06", "O 0.25 -0.55 2.16"], "next_state_found": {"method": "HSE06", "higher_by_eV": {"HSE06": 0.16}, "net_spin_μB": 0, "structure": "One Cl lies on a 4-fold site of O, with 4 Al at 2.14 to 2.27 Å and 7 O at 2.66 to 2.75 Å. A 4-fold site of O is empty, 2.86 Å from the Cl."}}, {"method": "HSE06", "charge": 0, "stable_for_fermi_levels_eV": [6.64, 7.07], "net_spin_μB": 1, "structure": "One Cl lies on a 4-fold site of O, with 4 Al at 2.17 to 2.33 Å and 6 O at 2.68 to 2.79 Å. A 4-fold site of O is empty, 2.61 Å from the Cl. Of the host's other atoms, these have drawn together: Al–Al from 3.22 to 2.43 Å. Of the host's other atoms, these have drawn apart: O–Al from 1.97 to 3.02 Å. Its largest moments, in μB, are 0.28 on Al, 0.21 on Al and 0.19 on Al.", "energy_eV": {"HSE06": 64.91}, "of_which_Kumagai_Oba_correction_eV": 0, "nearest_atoms": ["Cl 0.08 -1.30 0.05", "Al 0.78 0.82 0.44", "Al -1.54 1.35 -1.33", "Al 0.90 2.80 -0.98", "Al -1.58 1.23 1.35", "Al -1.79 -1.41 -1.03", "Al 0.93 -2.86 1.44", "Al 0.87 -2.90 -1.45", "O -2.27 2.57 -0.06"], "next_state_found": {"method": "HSE06", "higher_by_eV": {"HSE06": 0.59}, "net_spin_μB": 1, "structure": "One Cl lies on a 4-fold site of O, with 4 Al at 2.13 to 2.30 Å and 8 O at 2.64 to 2.75 Å. A 4-fold site of O is empty, 2.85 Å from the Cl. Of the host's other atoms, these have drawn together: Al–Al from 3.50 to 2.82 Å. Of the host's other atoms, these have drawn apart: O–Al from 1.97 to 2.70 Å. Its largest moments, in μB, are 0.23 on Al, 0.22 on Al and 0.19 on Al."}}, {"method": "HSE06", "charge": -1, "stable_for_fermi_levels_eV": [7.07, 7.96], "net_spin_μB": 0, "structure": "One Al lies 0.94 Å from a 4-fold site of O, with 2 O at 1.89 to 2.08 Å, 1 Cl at 2.32 Å and 2 Al at 2.33 to 2.45 Å. One Cl lies 0.30 Å from a 4-fold site of O, with 4 Al at 2.17 to 2.32 Å and 6 O at 2.69 to 2.82 Å. A 6-fold site of Al is empty, 1.10 Å from the Al and 1.60 Å from the Cl. Those two atoms are 2.32 Å apart.", "energy_eV": {"HSE06": 71.977}, "of_which_Kumagai_Oba_correction_eV": 0.142, "nearest_atoms": ["Al 0.13 1.08 -0.02", "Cl -0.44 -1.15 -0.35", "O 1.00 1.39 1.63", "O 1.99 0.28 -0.51", "O 1.07 -1.31 1.87", "Al -2.33 -1.27 -1.42", "Al 0.40 -2.72 1.03", "O -1.29 0.03 1.96", "Al 0.33 -2.75 -1.85", "Al 0.42 2.96 -1.37", "Al -2.10 1.29 0.94", "Al 0.27 0.00 2.93"], "next_state_found": {"method": "HSE06", "higher_by_eV": {"HSE06": 0.43}, "net_spin_μB": 0, "structure": "One Cl lies on a 4-fold site of O, with 4 Al at 2.16 to 2.31 Å and 5 O at 2.62 to 2.78 Å. A 4-fold site of O is empty, 2.50 Å from the Cl. Of the host's other atoms, these have drawn together: Al–Al from 3.50 to 2.60 Å and Al–Al from 3.22 to 2.49 Å. Of the host's other atoms, these have drawn apart: O–Al from 1.97 to 2.85 Å and O–Al from 1.97 to 3.09 Å."}}, {"method": "HSE06", "charge": -2, "stable_for_fermi_levels_eV": [7.96, 8.11], "net_spin_μB": 1, "structure": "One Al lies 0.84 Å from a 4-fold site of O, with 2 O at 2.06 to 2.15 Å, 3 Al at 2.28 to 2.58 Å and 1 Cl at 2.33 Å. One Cl lies 0.30 Å from a 4-fold site of O, with 4 Al at 2.18 to 2.33 Å and 7 O at 2.69 to 2.82 Å. A 6-fold site of Al is empty, 1.17 Å from the Al and 1.60 Å from the Cl. Those two atoms are 2.33 Å apart. Its largest moments, in μB, are 0.30 on Al and 0.18 on Al.", "energy_eV": {"HSE06": 79.937}, "of_which_Kumagai_Oba_correction_eV": 0.602, "nearest_atoms": ["Al 0.08 1.10 -0.06", "Cl -0.42 -1.15 -0.33", "O 2.02 0.27 -0.50", "O 1.08 1.34 1.72", "O 1.10 -1.34 1.90", "Al -2.30 -1.28 -1.43", "Al 0.41 -2.73 1.04", "Al 0.44 2.98 -1.31", "O -1.28 0.01 2.02", "Al 0.35 -2.76 -1.83", "Al -2.03 1.29 0.99", "Al 0.30 0.00 2.93", "Al -1.92 1.47 -1.65"], "next_state_found": {"method": "HSE06", "higher_by_eV": {"HSE06": 0.55}, "net_spin_μB": 1, "structure": "One Cl lies on a 4-fold site of O, with 4 Al at 2.15 to 2.38 Å and 5 O at 2.67 to 2.79 Å. A 4-fold site of O is empty, 2.54 Å from the Cl. Of the host's other atoms, these have drawn together: Al–Al from 3.22 to 2.40 Å and Al–Al from 3.50 to 2.58 Å. Of the host's other atoms, these have drawn apart: Al–O from 1.97 to 2.58 Å, Al–O from 1.97 to 2.64 Å and Al–O from 1.97 to 3.06 Å. Its largest moments, in μB, are 0.33 on Al and 0.10 on Al."}}], "search": {"charges_tried": [-3, -2, -1, 0, 1, 2, 3, 4, 5], "r2SCAN_relaxations_in_the_small_cell": 434, "r2SCAN_relaxations_in_the_main_cell": 61, "HSE06_relaxations": 25}, "host_crystal": {"lattice": "relaxed in r²SCAN", "primitive_cell_Å": ["-4.7587 0.0000 0.0000", "2.3794 -4.1212 0.0000", "-2.3794 1.3737 4.3315"], "atoms_Å": ["Al -4.7587 0.0000 1.9243", "Al 0.0000 -2.7474 2.4072", "Al -2.3794 -1.3737 0.2415", "Al -2.3794 -1.3737 4.0901", "O -3.3008 0.0000 3.2487", "O -1.4579 -2.7474 1.0829", "O -3.1083 -2.8586 3.2487", "O -1.6504 0.1112 1.0829", "O -0.7289 -1.2626 3.2487", "O -4.0298 -1.4849 1.0829"], "static_permittivity_in_r2SCAN_xx_yy_zz": [9.3, 9.3, 11.3], "supercells": {"small": {"atoms": 80, "nearest_image_Å": 9.5}, "main": {"atoms": 190, "nearest_image_Å": 12.7, "matrix": [[-2, -3, -1], [0, 2, -1], [3, 0, -1]], "k_point": [0.23, -0.23, -0.25]}, "large": {"atoms": 380, "nearest_image_Å": 16.1}}}, "notes_on_the_results": {"notes_with_values_in_HSE06_unless_they_name_another_method": ["Cl_O–v_O(-1) has more of the host's atoms off their sites than at +3, so its further carriers may be held by the rearranged host as much as by the defect.", "Cl_O–v_O(-2) has more of the host's atoms off their sites than at +3, so its further carriers may be held by the rearranged host as much as by the defect.", "Cl_O–v_O(-2) wasn't searched in full, and its shape wasn't carried to further charges.", "Cl_O–v_O(-3) has a state in which atoms of the host have left their sites to take the further electrons, which isn't counted. It would lie under the more positive charges for a Fermi level above 7.86 eV.", "Cl_O–v_O(+5) has a state in which atoms of the host have joined or left their sites, which isn't counted, whether the host or a guest holds the further holes. It would lie under the less positive charges for a Fermi level below 0.94 eV.", "Cl_O(-1) has more of the host's atoms off their sites than at +1, so its further carriers may be held by the rearranged host as much as by the defect.", "v_O(-4) has a state in which atoms of the host have left their sites to take the further electrons, which isn't counted. It would lie under the more positive charges for a Fermi level above 8.07 eV."]}, "run_times": ["search of many r²SCAN relaxations, four at a time, in the small cell, 14 runs (79 to 80 atoms): 349 to 884 s each on 16 vCPUs (AMD EPYC, Intel Xeon).", "r²SCAN relaxation, in the main cell, 66 runs: 32 to 236 s each on 8 vCPUs (AMD EPYC, Intel Xeon).", "HSE06 band edges, in the primitive cell (10 atoms): 9 s on 32 vCPUs (AMD EPYC).", "r²SCAN band edges, in the primitive cell, 2 runs (10 atoms): 8 to 29 s each on 32 vCPUs (AMD EPYC).", "HSE06 relaxation, in the main cell, 26 runs: 5 to 13 s each on one H100.", "r²SCAN relaxation, in the large cell: 32 s on 32 vCPUs (AMD EPYC).", "r²SCAN relaxation, in the large cell, 5 runs: 6 to 9 s each on one H100.", "PBE0 relaxation, in the main cell, 6 runs: 5 to 7 s each on one H100.", "PBE0 band edges, in the primitive cell (10 atoms): 10 s on 32 vCPUs (AMD EPYC)."]}